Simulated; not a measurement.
{"material": "amorphous Ge₀.₆Al₀.₄O₁.₈ on GaN", "family": "amorphous insulators on GaN and silicon carbide", "design": {"channel": "GaN", "host": "Ge", "guest": "Al", "share": 0.4, "nitrogen": 0}, "what": "one periodic stack of amorphous Ge₀.₆Al₀.₄O₁.₈ and GaN(0001), with two interfaces", "formula": "Al18Ga120Ge27H18N120O90", "method": "Quenched from the melt with the learned potential PET-MAD, and partly relaxed in r²SCAN with the channel's inner planes held. The barriers use this stack's line-up, HSE06 edges for the channel, and dielectric-dependent PBE0 edges for the vibrating glass. The channel is two mirrored halves, whose backs are capped with hydrogen and face each other across a gap.", "check_against_measurements": {"summary": "Barriers for holes were compared with 18 photoemission values from three groups, mostly of simple oxides on GaN. A change of insulator within one group's values was 0.63 eV off, against 1.03 eV for predicting no change, but among the metal oxides alone it was hardly better than predicting no change. Barriers for electrons failed the same check (1.6 eV off, no better than no change), and oxynitrides, the interface's own dipole and the other properties are unchecked.", "properties": {"barrier for holes": {"bar": "missed, with an error in a change of 0.63 eV, where 0.5 was allowed and predicting no change gives 1.03", "least_change_taken_as_resolved": "0.65 eV"}}, "failed": {"barrier for electrons": "an error in a change of 1.63 eV, against a bar of 0.50 and 1.60 for predicting no change"}}, "known_limit": "Against 12 measured cases on GaN and SiC, ten of this method's conduction edges were within about 0.8 eV, as often high as low. MgO's was about 3 eV too low, and that of an oxide of Al and Ti 1.5 eV too high. So a change in the barrier for electrons between insulators was no better than predicting none.", "caveats": ["By our own rule, a cell is partly crystallised if its cations' strongest Bragg peak is over half a perfect crystal's. Glassy ones have 0.15 to 0.4 of it, and some lie between.", "The hybrid's gaps of these glasses can miss those of real films by about 2 eV either way. Silica's is 9.9 eV against a measured 8.9 (Afanas'ev and Stesmans, 2000), and MgO's barriers on GaN are 2.3 eV for holes and 0.1 for electrons, against a measured 1.2 and 2.8 (Supardan and colleagues, 2019)."], "quench_ps": 13.8, "partly_crystallised": false, "strongest_bragg_peak_of_the_cations": 0.257, "barriers_ev": {"electrons": 1.51, "holes": 2.001}, "r2scan_gap_at_one_k_point_ev": 1.875, "largest_force_left_ev_angstrom": 0.066, "structure_from_learned_potential": {"lattice_angstrom": [[9.567, 5.524, 0.0], [-9.567, 5.524, 0.0], [0.0, 0.0, 48.677]], "sites_fractional": [["Ga", 0.0019, 0.5008, 0.5739], ["Ga", 0.1744, 0.8383, 0.5782], ["Ga", 0.0064, 0.0062, 0.5759], ["Ga", 0.1663, 0.3345, 0.5781], ["Ga", 0.3405, 0.6683, 0.5814], ["Ga", 0.3391, 0.1674, 0.5741], ["Ga", 0.4996, 0.5009, 0.5759], ["Ga", 0.6626, 0.827, 0.5812], ["Ga", 0.5048, 0.9983, 0.5739], ["Ga", 0.6702, 0.3384, 0.5709], ["Ga", 0.8394, 0.6684, 0.5749], ["Ga", 0.8341, 0.1656, 0.5761], ["N", 0.1702, 0.6704, 0.5642], ["N", 0.3371, 0.001, 0.5621], ["N", 0.1747, 0.1737, 0.563], ["N", 0.3326, 0.5007, 0.5644], ["N", 0.5023, 0.8299, 0.5633], ["N", 0.5007, 0.3363, 0.5615], ["N", 0.6707, 0.6667, 0.5646], ["N", 0.8308, 0.9948, 0.564], ["N", 0.6704, 0.17, 0.5626], ["N", 0.84, 0.505, 0.5611], ["N", 0.0064, 0.8377, 0.5642], ["N", 0.0006, 0.3326, 0.5628], ["Ga", 0.1688, 0.6685, 0.524], ["Ga", 0.3332, 0.9994, 0.5226], ["Ga", 0.1677, 0.1684, 0.5231], ["Ga", 0.3323, 0.5007, 0.5241], ["Ga", 0.5001, 0.8309, 0.5237], ["Ga", 0.4989, 0.3339, 0.522], ["Ga", 0.667, 0.6678, 0.5238], ["Ga", 0.8317, 0.9979, 0.5239], ["Ga", 0.6674, 0.166, 0.5224], ["Ga", 0.8353, 0.5018, 0.5216], ["Ga", 0.002, 0.8346, 0.5236], ["Ga", 0.0003, 0.3328, 0.523], ["N", 0.0, 0.5, 0.5099], ["N", 0.1667, 0.8333, 0.5099], ["N", 0.0, 0.0, 0.5099], ["N", 0.1667, 0.3333, 0.5099], ["N", 0.3333, 0.6667, 0.5099], ["N", 0.3333, 0.1667, 0.5099], ["N", 0.5, 0.5, 0.5099], ["N", 0.6667, 0.8333, 0.5099], ["N", 0.5, 0.0, 0.5099], ["N", 0.6667, 0.3333, 0.5099], ["N", 0.8333, 0.6667, 0.5099], ["N", 0.8333, 0.1667, 0.5099], ["Ga", 0.0, 0.5, 0.4697], ["Ga", 0.1667, 0.8333, 0.4697], ["Ga", 0.0, 0.0, 0.4697], ["Ga", 0.1667, 0.3333, 0.4697], ["Ga", 0.3333, 0.6667, 0.4697], ["Ga", 0.3333, 0.1667, 0.4697], ["Ga", 0.5, 0.5, 0.4697], ["Ga", 0.6667, 0.8333, 0.4697], ["Ga", 0.5, 0.0, 0.4697], ["Ga", 0.6667, 0.3333, 0.4697], ["Ga", 0.8333, 0.6667, 0.4697], ["Ga", 0.8333, 0.1667, 0.4697], ["N", 0.1667, 0.6667, 0.4565], ["N", 0.3333, 1.0, 0.4565], ["N", 0.1667, 0.1667, 0.4565], ["N", 0.3333, 0.5, 0.4565], ["N", 0.5, 0.8333, 0.4565], ["N", 0.5, 0.3333, 0.4565], ["N", 0.6667, 0.6667, 0.4565], ["N", 0.8333, 1.0, 0.4565], ["N", 0.6667, 0.1667, 0.4565], ["N", 0.8333, 0.5, 0.4565], ["N", 0.0, 0.8333, 0.4565], ["N", 1.0, 0.3333, 0.4565], ["Ga", 0.1667, 0.6667, 0.4163], ["Ga", 0.3333, 1.0, 0.4163], ["Ga", 0.1667, 0.1667, 0.4163], ["Ga", 0.3333, 0.5, 0.4163], ["Ga", 0.5, 0.8333, 0.4163], ["Ga", 0.5, 0.3333, 0.4163], ["Ga", 0.6667, 0.6667, 0.4163], ["Ga", 0.8333, 1.0, 0.4163], ["Ga", 0.6667, 0.1667, 0.4163], ["Ga", 0.8333, 0.5, 0.4163], ["Ga", 0.0, 0.8333, 0.4163], ["Ga", 1.0, 0.3333, 0.4163], ["N", 0.0, 0.5, 0.4032], ["N", 0.1667, 0.8333, 0.4032], ["N", 0.0, 0.0, 0.4032], ["N", 0.1667, 0.3333, 0.4032], ["N", 0.3333, 0.6667, 0.4032], ["N", 0.3333, 0.1667, 0.4032], ["N", 0.5, 0.5, 0.4032], ["N", 0.6667, 0.8333, 0.4032], ["N", 0.5, 0.0, 0.4032], ["N", 0.6667, 0.3333, 0.4032], ["N", 0.8333, 0.6667, 0.4032], ["N", 0.8333, 0.1667, 0.4032], ["Ga", 0.0, 0.5, 0.363], ["Ga", 0.1667, 0.8333, 0.363], ["Ga", 0.0, 0.0, 0.363], ["Ga", 0.1667, 0.3333, 0.363], ["Ga", 0.3333, 0.6667, 0.363], ["Ga", 0.3333, 0.1667, 0.363], ["Ga", 0.5, 0.5, 0.363], ["Ga", 0.6667, 0.8333, 0.363], ["Ga", 0.5, 0.0, 0.363], ["Ga", 0.6667, 0.3333, 0.363], ["Ga", 0.8333, 0.6667, 0.363], ["Ga", 0.8333, 0.1667, 0.363], ["N", 0.1667, 0.6667, 0.3498], ["N", 0.3333, 1.0, 0.3498], ["N", 0.1667, 0.1667, 0.3498], ["N", 0.3333, 0.5, 0.3498], ["N", 0.5, 0.8333, 0.3498], ["N", 0.5, 0.3333, 0.3498], ["N", 0.6667, 0.6667, 0.3498], ["N", 0.8333, 1.0, 0.3498], ["N", 0.6667, 0.1667, 0.3498], ["N", 0.8333, 0.5, 0.3498], ["N", 0.0, 0.8333, 0.3498], ["N", 1.0, 0.3333, 0.3498], ["H", 0.3333, 1.0, 0.3289], ["H", 0.1667, 0.1667, 0.3289], ["H", 0.3333, 0.5, 0.3289], ["H", 0.5, 0.8333, 0.3289], ["H", 0.6667, 0.6667, 0.3289], ["H", 0.6667, 0.1667, 0.3289], ["H", 0.8333, 0.5, 0.3289], ["H", 0.0, 0.8333, 0.3289], ["H", 1.0, 0.3333, 0.3289], ["Ga", 0.0119, 0.5058, 0.9985], ["Ga", 0.169, 0.8311, 0.0001], ["Ga", 0.9954, 0.9892, 0.9987], ["Ga", 0.1691, 0.3313, 0.0022], ["Ga", 0.3368, 0.6702, 0.9996], ["Ga", 0.3321, 0.1647, 0.9995], ["Ga", 0.5019, 0.4991, 0.9992], ["Ga", 0.6664, 0.834, 0.9997], ["Ga", 0.5051, 0.0015, 0.0009], ["Ga", 0.6663, 0.3318, 0.0019], ["Ga", 0.8298, 0.6622, 0.9996], ["Ga", 0.8399, 0.1711, 0.0015], ["N", 0.1718, 0.6667, 0.0142], ["N", 0.3375, 0.0018, 0.0126], ["N", 0.1615, 0.159, 0.0131], ["N", 0.3373, 0.5019, 0.0124], ["N", 0.501, 0.8345, 0.014], ["N", 0.5, 0.3325, 0.0136], ["N", 0.6664, 0.6653, 0.0129], ["N", 0.8343, 0.0008, 0.0127], ["N", 0.6704, 0.1683, 0.014], ["N", 0.8382, 0.4993, 0.0117], ["N", 0.998, 0.8263, 0.0132], ["N", 0.0056, 0.3371, 0.014], ["Ga", 0.1675, 0.6666, 0.0534], ["Ga", 0.3339, 0.0003, 0.0529], ["Ga", 0.1655, 0.1647, 0.0531], ["Ga", 0.3346, 0.5013, 0.053], ["Ga", 0.4999, 0.8333, 0.0535], ["Ga", 0.4994, 0.3331, 0.0534], ["Ga", 0.6666, 0.6664, 0.053], ["Ga", 0.8337, 0.9999, 0.053], ["Ga", 0.667, 0.1665, 0.0538], ["Ga", 0.8352, 0.5007, 0.0528], ["Ga", 0.9999, 0.8325, 0.0531], ["Ga", 0.0009, 0.3346, 0.0536], ["N", 0.0, 0.5, 0.0665], ["N", 0.1667, 0.8333, 0.0665], ["N", 0.0, 0.0, 0.0665], ["N", 0.1667, 0.3333, 0.0665], ["N", 0.3333, 0.6667, 0.0665], ["N", 0.3333, 0.1667, 0.0665], ["N", 0.5, 0.5, 0.0665], ["N", 0.6667, 0.8333, 0.0665], ["N", 0.5, 0.0, 0.0665], ["N", 0.6667, 0.3333, 0.0665], ["N", 0.8333, 0.6667, 0.0665], ["N", 0.8333, 0.1667, 0.0665], ["Ga", 0.0, 0.5, 0.1067], ["Ga", 0.1667, 0.8333, 0.1067], ["Ga", 0.0, 0.0, 0.1067], ["Ga", 0.1667, 0.3333, 0.1067], ["Ga", 0.3333, 0.6667, 0.1067], ["Ga", 0.3333, 0.1667, 0.1067], ["Ga", 0.5, 0.5, 0.1067], ["Ga", 0.6667, 0.8333, 0.1067], ["Ga", 0.5, 0.0, 0.1067], ["Ga", 0.6667, 0.3333, 0.1067], ["Ga", 0.8333, 0.6667, 0.1067], ["Ga", 0.8333, 0.1667, 0.1067], ["N", 0.1667, 0.6667, 0.1199], ["N", 0.3333, 1.0, 0.1199], ["N", 0.1667, 0.1667, 0.1199], ["N", 0.3333, 0.5, 0.1199], ["N", 0.5, 0.8333, 0.1199], ["N", 0.5, 0.3333, 0.1199], ["N", 0.6667, 0.6667, 0.1199], ["N", 0.8333, 1.0, 0.1199], ["N", 0.6667, 0.1667, 0.1199], ["N", 0.8333, 0.5, 0.1199], ["N", 0.0, 0.8333, 0.1199], ["N", 1.0, 0.3333, 0.1199], ["Ga", 0.1667, 0.6667, 0.1601], ["Ga", 0.3333, 1.0, 0.1601], ["Ga", 0.1667, 0.1667, 0.1601], ["Ga", 0.3333, 0.5, 0.1601], ["Ga", 0.5, 0.8333, 0.1601], ["Ga", 0.5, 0.3333, 0.1601], ["Ga", 0.6667, 0.6667, 0.1601], ["Ga", 0.8333, 1.0, 0.1601], ["Ga", 0.6667, 0.1667, 0.1601], ["Ga", 0.8333, 0.5, 0.1601], ["Ga", 0.0, 0.8333, 0.1601], ["Ga", 1.0, 0.3333, 0.1601], ["N", 0.0, 0.5, 0.1732], ["N", 0.1667, 0.8333, 0.1732], ["N", 0.0, 0.0, 0.1732], ["N", 0.1667, 0.3333, 0.1732], ["N", 0.3333, 0.6667, 0.1732], ["N", 0.3333, 0.1667, 0.1732], ["N", 0.5, 0.5, 0.1732], ["N", 0.6667, 0.8333, 0.1732], ["N", 0.5, 0.0, 0.1732], ["N", 0.6667, 0.3333, 0.1732], ["N", 0.8333, 0.6667, 0.1732], ["N", 0.8333, 0.1667, 0.1732], ["Ga", 0.0, 0.5, 0.2134], ["Ga", 0.1667, 0.8333, 0.2134], ["Ga", 0.0, 0.0, 0.2134], ["Ga", 0.1667, 0.3333, 0.2134], ["Ga", 0.3333, 0.6667, 0.2134], ["Ga", 0.3333, 0.1667, 0.2134], ["Ga", 0.5, 0.5, 0.2134], ["Ga", 0.6667, 0.8333, 0.2134], ["Ga", 0.5, 0.0, 0.2134], ["Ga", 0.6667, 0.3333, 0.2134], ["Ga", 0.8333, 0.6667, 0.2134], ["Ga", 0.8333, 0.1667, 0.2134], ["N", 0.1667, 0.6667, 0.2266], ["N", 0.3333, 1.0, 0.2266], ["N", 0.1667, 0.1667, 0.2266], ["N", 0.3333, 0.5, 0.2266], ["N", 0.5, 0.8333, 0.2266], ["N", 0.5, 0.3333, 0.2266], ["N", 0.6667, 0.6667, 0.2266], ["N", 0.8333, 1.0, 0.2266], ["N", 0.6667, 0.1667, 0.2266], ["N", 0.8333, 0.5, 0.2266], ["N", 0.0, 0.8333, 0.2266], ["N", 1.0, 0.3333, 0.2266], ["H", 0.3333, 1.0, 0.2475], ["H", 0.1667, 0.1667, 0.2475], ["H", 0.3333, 0.5, 0.2475], ["H", 0.5, 0.8333, 0.2475], ["H", 0.6667, 0.6667, 0.2475], ["H", 0.6667, 0.1667, 0.2475], ["H", 0.8333, 0.5, 0.2475], ["H", 0.0, 0.8333, 0.2475], ["H", 1.0, 0.3333, 0.2475], ["O", 0.0561, 0.9884, 0.8931], ["Ge", 0.6048, 0.3999, 0.7743], ["Ge", 0.5185, 0.3241, 0.63], ["O", 0.3726, 0.8686, 0.9245], ["O", 0.8514, 0.873, 0.8521], ["O", 0.5337, 0.0186, 0.8703], ["O", 0.9119, 0.4281, 0.8208], ["O", 0.0049, 0.3124, 0.9146], ["O", 0.4775, 0.9745, 0.7855], ["O", 0.3014, 0.9893, 0.7316], ["O", 0.3565, 0.7227, 0.8755], ["O", 0.9595, 0.468, 0.6134], ["Ge", 0.3737, 0.5093, 0.699], ["O", 0.7956, 0.4591, 0.7668], ["Ge", 0.9156, 0.0742, 0.6283], ["O", 0.7146, 0.7115, 0.8046], ["O", 0.7653, 0.2039, 0.7869], ["Ge", 0.7884, 0.8587, 0.7851], ["O", 0.9453, 0.9839, 0.8021], ["Ge", 0.9572, 0.6014, 0.9095], ["Al", 0.1495, 0.9199, 0.7501], ["O", 0.5021, 0.9763, 0.6109], ["O", 0.8276, 0.9826, 0.7085], ["Ge", 0.3579, 0.2206, 0.6879], ["O", 0.1984, 0.8436, 0.8677], ["Ge", 0.3182, 0.3163, 0.9476], ["O", 0.7721, 0.626, 0.9599], ["Al", 0.0862, 0.9389, 0.8106], ["Ge", 0.3739, 0.9953, 0.6268], ["Ge", 0.1789, 0.6768, 0.872], ["O", 0.9877, 0.2647, 0.7147], ["Ge", 0.8734, 0.1404, 0.6911], ["Ge", 0.8762, 0.7954, 0.9401], ["O", 0.7501, 0.5624, 0.8463], ["O", 0.0205, 0.2316, 0.8308], ["Al", 0.6574, 0.6268, 0.7317], ["O", 0.5389, 0.633, 0.7095], ["O", 0.0844, 0.483, 0.6639], ["O", 0.6866, 0.9247, 0.7738], ["O", 0.6765, 0.4078, 0.6066], ["O", 0.4286, 0.3271, 0.6593], ["Ge", 0.9102, 0.5954, 0.7398], ["O", 0.4031, 0.1682, 0.6117], ["O", 0.2047, 0.8862, 0.6155], ["O", 0.4914, 0.2124, 0.7657], ["O", 0.7831, 0.8828, 0.6204], ["O", 0.9892, 0.7659, 0.8173], ["O", 0.2457, 0.5281, 0.7177], ["Al", 0.9686, 0.0562, 0.84], ["O", 0.4717, 0.4495, 0.6146], ["O", 0.6591, 0.3165, 0.6498], ["O", 0.1501, 0.7739, 0.676], ["Al", 0.4032, 0.3168, 0.8912], ["O", 0.8737, 0.3182, 0.8671], ["O", 0.5053, 0.2105, 0.7022], ["Ge", 0.6458, 0.0547, 0.7702], ["Al", 0.8317, 0.7284, 0.8317], ["O", 0.3117, 0.1714, 0.9626], ["O", 0.9951, 0.5334, 0.7146], ["Ge", 0.4612, 0.8796, 0.8922], ["O", 0.371, 0.549, 0.6628], ["O", 0.166, 0.8109, 0.9643], ["O", 0.8087, 0.4623, 0.9225], ["Ge", 0.821, 0.4776, 0.6312], ["O", 0.7309, 0.1518, 0.6821], ["Al", 0.0292, 0.3493, 0.9489], ["O", 0.7104, 0.165, 0.9141], ["Al", 0.0339, 0.595, 0.6785], ["O", 0.638, 0.8135, 0.9632], ["O", 0.433, 0.0498, 0.6597], ["O", 0.4884, 0.458, 0.9611], ["O", 0.791, 0.7928, 0.7491], ["O", 0.1549, 0.5304, 0.8514], ["O", 0.2814, 0.3182, 0.914], ["O", 0.9562, 0.8708, 0.6581], ["Al", 0.8162, 0.4445, 0.8536], ["O", 0.6151, 0.0847, 0.7366], ["O", 0.5614, 0.3884, 0.8074], ["O", 0.9621, 0.5851, 0.8734], ["Al", 0.1834, 0.9968, 0.872], ["Ge", 0.1272, 0.4834, 0.6299], ["Al", 0.4734, 0.1108, 0.7335], ["Ge", 0.659, 0.4524, 0.9412], ["O", 0.2042, 0.073, 0.6783], ["O", 0.048, 0.064, 0.6117], ["O", 0.9436, 0.9306, 0.9632], ["O", 0.041, 0.736, 0.7563], ["O", 0.5144, 0.699, 0.608], ["O", 0.254, 0.6379, 0.6159], ["Ge", 0.5214, 0.8507, 0.9455], ["Ge", 0.0721, 0.4313, 0.7286], ["O", 0.8588, 0.6614, 0.6141], ["O", 0.3569, 0.7076, 0.9613], ["O", 0.8721, 0.075, 0.8775], ["O", 0.1328, 0.63, 0.911], ["O", 0.1281, 0.0447, 0.84], ["Ge", 0.8585, 0.2056, 0.8953], ["Ge", 0.8193, 0.7614, 0.6376], ["O", 0.7819, 0.5876, 0.7189], ["O", 0.9966, 0.758, 0.9241], ["O", 0.4108, 0.1123, 0.8274], ["O", 0.635, 0.3123, 0.8562], ["Al", 0.6964, 0.1845, 0.9487], ["Al", 0.5951, 0.1743, 0.6736], ["Ge", 0.0945, 0.8926, 0.6792], ["O", 0.7827, 0.8001, 0.9126], ["O", 0.8809, 0.5638, 0.6618], ["Al", 0.492, 0.1408, 0.8596], ["O", 0.6548, 0.3138, 0.9629], ["O", 0.0094, 0.8519, 0.7113], ["O", 0.83, 0.153, 0.6136], ["Al", 0.8811, 0.9218, 0.8877], ["O", 0.8595, 0.224, 0.9643], ["O", 0.1729, 0.3317, 0.9634], ["Al", 0.2214, 0.7272, 0.9426], ["Ge", 0.4966, 0.5959, 0.6368], ["O", 0.6588, 0.6406, 0.6524], ["O", 0.0595, 0.0195, 0.7507], ["O", 0.5453, 0.3763, 0.9147], ["Al", 0.8849, 0.3784, 0.7851], ["O", 0.1396, 0.3465, 0.6157], ["O", 0.5658, 0.0197, 0.9634], ["O", 0.962, 0.1344, 0.6619], ["O", 0.0282, 0.4335, 0.7626], ["O", 0.5579, 0.4951, 0.7545], ["Al", 0.5744, 0.4269, 0.842], ["Ge", 0.4033, 0.0753, 0.7939], ["Ge", 0.9249, 0.9323, 0.728], ["O", 0.3241, 0.3334, 0.7073], ["O", 0.3571, 0.1406, 0.8802], ["Ge", 0.0127, 0.3729, 0.8421], ["O", 0.0629, 0.513, 0.9619], ["O", 0.4433, 0.4133, 0.8617], ["O", 0.589, 0.8675, 0.912], ["O", 0.2217, 0.9838, 0.7855]]}, "structure_after_r2scan": {"lattice_angstrom": [[9.567, 5.524, 0.0], [-9.567, 5.524, 0.0], [0.0, 0.0, 48.677]], "sites_fractional": [["Ga", 0.0013, 0.5023, 0.573], ["Ga", 0.1705, 0.8366, 0.577], ["Ga", 0.0039, 0.0096, 0.5767], ["Ga", 0.1626, 0.3353, 0.5789], ["Ga", 0.339, 0.6691, 0.581], ["Ga", 0.3378, 0.1675, 0.5743], ["Ga", 0.4978, 0.5058, 0.5777], ["Ga", 0.6634, 0.8287, 0.5794], ["Ga", 0.5023, 0.9987, 0.5747], ["Ga", 0.667, 0.3359, 0.5736], ["Ga", 0.8352, 0.6698, 0.5731], ["Ga", 0.8306, 0.167, 0.576], ["N", 0.1696, 0.6704, 0.5635], ["N", 0.3352, 0.0009, 0.5619], ["N", 0.1732, 0.1744, 0.5637], ["N", 0.3298, 0.4998, 0.5646], ["N", 0.5016, 0.831, 0.5636], ["N", 0.501, 0.3397, 0.5631], ["N", 0.6674, 0.6673, 0.5635], ["N", 0.8303, 0.9981, 0.5636], ["N", 0.6663, 0.1689, 0.5626], ["N", 0.8351, 0.5035, 0.5616], ["N", 0.0031, 0.8396, 0.5643], ["N", 0.998, 0.3327, 0.5628], ["Ga", 0.1689, 0.6683, 0.5235], ["Ga", 0.3335, 0.9997, 0.5225], ["Ga", 0.1676, 0.1687, 0.5234], ["Ga", 0.3322, 0.5002, 0.5243], ["Ga", 0.4999, 0.8316, 0.5237], ["Ga", 0.4997, 0.3349, 0.5229], ["Ga", 0.6656, 0.6671, 0.5232], ["Ga", 0.832, 0.9988, 0.5237], ["Ga", 0.6667, 0.1663, 0.5227], ["Ga", 0.8338, 0.5004, 0.5219], ["Ga", 0.0017, 0.8354, 0.5234], ["Ga", 0.0002, 0.3324, 0.5229], ["N", 0.0, 0.5, 0.5099], ["N", 0.1667, 0.8333, 0.5099], ["N", 0.0, 0.0, 0.5099], ["N", 0.1667, 0.3333, 0.5099], ["N", 0.3333, 0.6667, 0.5099], ["N", 0.3333, 0.1667, 0.5099], ["N", 0.5, 0.5, 0.5099], ["N", 0.6667, 0.8333, 0.5099], ["N", 0.5, 0.0, 0.5099], ["N", 0.6667, 0.3333, 0.5099], ["N", 0.8333, 0.6667, 0.5099], ["N", 0.8333, 0.1667, 0.5099], ["Ga", 0.0, 0.5, 0.4697], ["Ga", 0.1667, 0.8333, 0.4697], ["Ga", 0.0, 0.0, 0.4697], ["Ga", 0.1667, 0.3333, 0.4697], ["Ga", 0.3333, 0.6667, 0.4697], ["Ga", 0.3333, 0.1667, 0.4697], ["Ga", 0.5, 0.5, 0.4697], ["Ga", 0.6667, 0.8333, 0.4697], ["Ga", 0.5, 0.0, 0.4697], ["Ga", 0.6667, 0.3333, 0.4697], ["Ga", 0.8333, 0.6667, 0.4697], ["Ga", 0.8333, 0.1667, 0.4697], ["N", 0.1667, 0.6667, 0.4565], ["N", 0.3333, 1.0, 0.4565], ["N", 0.1667, 0.1667, 0.4565], ["N", 0.3333, 0.5, 0.4565], ["N", 0.5, 0.8333, 0.4565], ["N", 0.5, 0.3333, 0.4565], ["N", 0.6667, 0.6667, 0.4565], ["N", 0.8333, 1.0, 0.4565], ["N", 0.6667, 0.1667, 0.4565], ["N", 0.8333, 0.5, 0.4565], ["N", 0.0, 0.8333, 0.4565], ["N", 1.0, 0.3333, 0.4565], ["Ga", 0.1667, 0.6667, 0.4163], ["Ga", 0.3333, 1.0, 0.4163], ["Ga", 0.1667, 0.1667, 0.4163], ["Ga", 0.3333, 0.5, 0.4163], ["Ga", 0.5, 0.8333, 0.4163], ["Ga", 0.5, 0.3333, 0.4163], ["Ga", 0.6667, 0.6667, 0.4163], ["Ga", 0.8333, 1.0, 0.4163], ["Ga", 0.6667, 0.1667, 0.4163], ["Ga", 0.8333, 0.5, 0.4163], ["Ga", 0.0, 0.8333, 0.4163], ["Ga", 1.0, 0.3333, 0.4163], ["N", 0.0, 0.5, 0.4032], ["N", 0.1667, 0.8333, 0.4032], ["N", 0.0, 0.0, 0.4032], ["N", 0.1667, 0.3333, 0.4032], ["N", 0.3333, 0.6667, 0.4032], ["N", 0.3333, 0.1667, 0.4032], ["N", 0.5, 0.5, 0.4032], ["N", 0.6667, 0.8333, 0.4032], ["N", 0.5, 0.0, 0.4032], ["N", 0.6667, 0.3333, 0.4032], ["N", 0.8333, 0.6667, 0.4032], ["N", 0.8333, 0.1667, 0.4032], ["Ga", 0.0, 0.5, 0.363], ["Ga", 0.1667, 0.8333, 0.363], ["Ga", 0.0, 0.0, 0.363], ["Ga", 0.1667, 0.3333, 0.363], ["Ga", 0.3333, 0.6667, 0.363], ["Ga", 0.3333, 0.1667, 0.363], ["Ga", 0.5, 0.5, 0.363], ["Ga", 0.6667, 0.8333, 0.363], ["Ga", 0.5, 0.0, 0.363], ["Ga", 0.6667, 0.3333, 0.363], ["Ga", 0.8333, 0.6667, 0.363], ["Ga", 0.8333, 0.1667, 0.363], ["N", 0.1667, 0.6667, 0.3498], ["N", 0.3333, 1.0, 0.3498], ["N", 0.1667, 0.1667, 0.3498], ["N", 0.3333, 0.5, 0.3498], ["N", 0.5, 0.8333, 0.3498], ["N", 0.5, 0.3333, 0.3498], ["N", 0.6667, 0.6667, 0.3498], ["N", 0.8333, 1.0, 0.3498], ["N", 0.6667, 0.1667, 0.3498], ["N", 0.8333, 0.5, 0.3498], ["N", 0.0, 0.8333, 0.3498], ["N", 1.0, 0.3333, 0.3498], ["H", 0.3333, 1.0, 0.3289], ["H", 0.1667, 0.1667, 0.3289], ["H", 0.3333, 0.5, 0.3289], ["H", 0.5, 0.8333, 0.3289], ["H", 0.6667, 0.6667, 0.3289], ["H", 0.6667, 0.1667, 0.3289], ["H", 0.8333, 0.5, 0.3289], ["H", 0.0, 0.8333, 0.3289], ["H", 1.0, 0.3333, 0.3289], ["Ga", 0.01, 0.505, 0.9983], ["Ga", 0.1656, 0.8284, 0.9999], ["Ga", 0.9921, 0.9866, 0.9987], ["Ga", 0.1655, 0.3289, 0.0025], ["Ga", 0.3345, 0.6676, 0.0001], ["Ga", 0.3293, 0.1627, 0.9997], ["Ga", 0.4992, 0.4973, 0.9995], ["Ga", 0.6635, 0.8322, 0.9993], ["Ga", 0.5019, 0.9988, 0.0009], ["Ga", 0.6637, 0.3299, 0.0019], ["Ga", 0.8275, 0.6606, 0.9994], ["Ga", 0.8368, 0.1697, 0.0015], ["N", 0.1697, 0.6643, 0.0143], ["N", 0.3345, 0.9993, 0.0124], ["N", 0.1587, 0.1571, 0.0132], ["N", 0.3346, 0.4992, 0.0126], ["N", 0.4988, 0.8327, 0.0141], ["N", 0.4978, 0.3309, 0.0137], ["N", 0.6642, 0.6642, 0.0128], ["N", 0.8316, 0.9994, 0.0126], ["N", 0.6675, 0.1662, 0.0139], ["N", 0.8361, 0.4977, 0.0115], ["N", 0.9956, 0.8247, 0.0133], ["N", 0.0026, 0.336, 0.0138], ["Ga", 0.1671, 0.6663, 0.0535], ["Ga", 0.3334, 0.9998, 0.0529], ["Ga", 0.165, 0.1644, 0.0532], ["Ga", 0.3342, 0.5009, 0.0531], ["Ga", 0.4998, 0.8331, 0.0535], ["Ga", 0.4992, 0.333, 0.0535], ["Ga", 0.6664, 0.6665, 0.053], ["Ga", 0.8333, 0.9996, 0.0529], ["Ga", 0.6666, 0.1663, 0.0538], ["Ga", 0.835, 0.5007, 0.0527], ["Ga", 0.9995, 0.8322, 0.0531], ["Ga", 0.0004, 0.3346, 0.0536], ["N", 0.0, 0.5, 0.0665], ["N", 0.1667, 0.8333, 0.0665], ["N", 0.0, 0.0, 0.0665], ["N", 0.1667, 0.3333, 0.0665], ["N", 0.3333, 0.6667, 0.0665], ["N", 0.3333, 0.1667, 0.0665], ["N", 0.5, 0.5, 0.0665], ["N", 0.6667, 0.8333, 0.0665], ["N", 0.5, 0.0, 0.0665], ["N", 0.6667, 0.3333, 0.0665], ["N", 0.8333, 0.6667, 0.0665], ["N", 0.8333, 0.1667, 0.0665], ["Ga", 0.0, 0.5, 0.1067], ["Ga", 0.1667, 0.8333, 0.1067], ["Ga", 0.0, 0.0, 0.1067], ["Ga", 0.1667, 0.3333, 0.1067], ["Ga", 0.3333, 0.6667, 0.1067], ["Ga", 0.3333, 0.1667, 0.1067], ["Ga", 0.5, 0.5, 0.1067], ["Ga", 0.6667, 0.8333, 0.1067], ["Ga", 0.5, 0.0, 0.1067], ["Ga", 0.6667, 0.3333, 0.1067], ["Ga", 0.8333, 0.6667, 0.1067], ["Ga", 0.8333, 0.1667, 0.1067], ["N", 0.1667, 0.6667, 0.1199], ["N", 0.3333, 1.0, 0.1199], ["N", 0.1667, 0.1667, 0.1199], ["N", 0.3333, 0.5, 0.1199], ["N", 0.5, 0.8333, 0.1199], ["N", 0.5, 0.3333, 0.1199], ["N", 0.6667, 0.6667, 0.1199], ["N", 0.8333, 1.0, 0.1199], ["N", 0.6667, 0.1667, 0.1199], ["N", 0.8333, 0.5, 0.1199], ["N", 0.0, 0.8333, 0.1199], ["N", 1.0, 0.3333, 0.1199], ["Ga", 0.1667, 0.6667, 0.1601], ["Ga", 0.3333, 1.0, 0.1601], ["Ga", 0.1667, 0.1667, 0.1601], ["Ga", 0.3333, 0.5, 0.1601], ["Ga", 0.5, 0.8333, 0.1601], ["Ga", 0.5, 0.3333, 0.1601], ["Ga", 0.6667, 0.6667, 0.1601], ["Ga", 0.8333, 1.0, 0.1601], ["Ga", 0.6667, 0.1667, 0.1601], ["Ga", 0.8333, 0.5, 0.1601], ["Ga", 0.0, 0.8333, 0.1601], ["Ga", 1.0, 0.3333, 0.1601], ["N", 0.0, 0.5, 0.1732], ["N", 0.1667, 0.8333, 0.1732], ["N", 0.0, 0.0, 0.1732], ["N", 0.1667, 0.3333, 0.1732], ["N", 0.3333, 0.6667, 0.1732], ["N", 0.3333, 0.1667, 0.1732], ["N", 0.5, 0.5, 0.1732], ["N", 0.6667, 0.8333, 0.1732], ["N", 0.5, 0.0, 0.1732], ["N", 0.6667, 0.3333, 0.1732], ["N", 0.8333, 0.6667, 0.1732], ["N", 0.8333, 0.1667, 0.1732], ["Ga", 0.0, 0.5, 0.2134], ["Ga", 0.1667, 0.8333, 0.2134], ["Ga", 0.0, 0.0, 0.2134], ["Ga", 0.1667, 0.3333, 0.2134], ["Ga", 0.3333, 0.6667, 0.2134], ["Ga", 0.3333, 0.1667, 0.2134], ["Ga", 0.5, 0.5, 0.2134], ["Ga", 0.6667, 0.8333, 0.2134], ["Ga", 0.5, 0.0, 0.2134], ["Ga", 0.6667, 0.3333, 0.2134], ["Ga", 0.8333, 0.6667, 0.2134], ["Ga", 0.8333, 0.1667, 0.2134], ["N", 0.1667, 0.6667, 0.2266], ["N", 0.3333, 1.0, 0.2266], ["N", 0.1667, 0.1667, 0.2266], ["N", 0.3333, 0.5, 0.2266], ["N", 0.5, 0.8333, 0.2266], ["N", 0.5, 0.3333, 0.2266], ["N", 0.6667, 0.6667, 0.2266], ["N", 0.8333, 1.0, 0.2266], ["N", 0.6667, 0.1667, 0.2266], ["N", 0.8333, 0.5, 0.2266], ["N", 0.0, 0.8333, 0.2266], ["N", 1.0, 0.3333, 0.2266], ["H", 0.3333, 1.0, 0.2475], ["H", 0.1667, 0.1667, 0.2475], ["H", 0.3333, 0.5, 0.2475], ["H", 0.5, 0.8333, 0.2475], ["H", 0.6667, 0.6667, 0.2475], ["H", 0.6667, 0.1667, 0.2475], ["H", 0.8333, 0.5, 0.2475], ["H", 0.0, 0.8333, 0.2475], ["H", 1.0, 0.3333, 0.2475], ["O", 0.0269, 0.9726, 0.8953], ["Ge", 0.5628, 0.3774, 0.7746], ["Ge", 0.4705, 0.2957, 0.6355], ["O", 0.3532, 0.8507, 0.925], ["O", 0.8167, 0.8571, 0.8536], ["O", 0.5089, 0.0064, 0.871], ["O", 0.8782, 0.4117, 0.8202], ["O", 0.9928, 0.3042, 0.9141], ["O", 0.4342, 0.9564, 0.7881], ["O", 0.259, 0.9447, 0.7367], ["O", 0.3324, 0.7126, 0.8744], ["O", 0.9759, 0.4985, 0.6122], ["Ge", 0.3396, 0.504, 0.6999], ["O", 0.7517, 0.4298, 0.7663], ["Ge", 0.8896, 0.0661, 0.6286], ["O", 0.6705, 0.693, 0.8074], ["O", 0.7223, 0.1797, 0.7884], ["Ge", 0.7423, 0.8379, 0.7873], ["O", 0.9017, 0.9692, 0.8031], ["Ge", 0.9381, 0.5912, 0.9089], ["Al", 0.1096, 0.8878, 0.7545], ["O", 0.4904, 0.9691, 0.6117], ["O", 0.7858, 0.9966, 0.7191], ["Ge", 0.3009, 0.1992, 0.6898], ["O", 0.171, 0.834, 0.8674], ["Ge", 0.3091, 0.3104, 0.9479], ["O", 0.7613, 0.6169, 0.9603], ["Al", 0.0421, 0.9262, 0.8126], ["Ge", 0.3548, 0.9788, 0.6268], ["Ge", 0.1553, 0.6686, 0.8712], ["O", 0.9714, 0.2666, 0.7065], ["Ge", 0.8245, 0.1198, 0.6928], ["Ge", 0.8631, 0.786, 0.9404], ["O", 0.7192, 0.5461, 0.8478], ["O", 0.991, 0.2215, 0.8305], ["Al", 0.6131, 0.6077, 0.7337], ["O", 0.5009, 0.6269, 0.712], ["O", 0.0835, 0.5021, 0.6635], ["O", 0.632, 0.8957, 0.7769], ["O", 0.677, 0.36, 0.6114], ["O", 0.3244, 0.257, 0.6563], ["Ge", 0.8579, 0.5625, 0.739], ["O", 0.3891, 0.1548, 0.6117], ["O", 0.1881, 0.8721, 0.6143], ["O", 0.4411, 0.1905, 0.767], ["O", 0.7682, 0.878, 0.6174], ["O", 0.9468, 0.7518, 0.8171], ["O", 0.2089, 0.5208, 0.718], ["Al", 0.9309, 0.047, 0.8422], ["O", 0.4791, 0.4434, 0.6185], ["O", 0.5898, 0.3066, 0.6593], ["O", 0.1001, 0.7625, 0.6843], ["Al", 0.3809, 0.3039, 0.892], ["O", 0.8544, 0.3117, 0.8674], ["O", 0.4404, 0.177, 0.7047], ["Ge", 0.6001, 0.0311, 0.7719], ["Al", 0.7926, 0.7112, 0.8333], ["O", 0.3035, 0.166, 0.9629], ["O", 0.9463, 0.5049, 0.7141], ["Ge", 0.4388, 0.8649, 0.8924], ["O", 0.3534, 0.5388, 0.6629], ["O", 0.1497, 0.7954, 0.9645], ["O", 0.7892, 0.4519, 0.9219], ["Ge", 0.8243, 0.4917, 0.6273], ["O", 0.6862, 0.1391, 0.6841], ["Al", 0.0216, 0.3435, 0.9483], ["O", 0.6973, 0.1552, 0.9144], ["Al", 0.0036, 0.5839, 0.6796], ["O", 0.6286, 0.8111, 0.9629], ["O", 0.3909, 0.0196, 0.6609], ["O", 0.4805, 0.4524, 0.9614], ["O", 0.7442, 0.7714, 0.7514], ["O", 0.1296, 0.5263, 0.8489], ["O", 0.2626, 0.311, 0.9148], ["O", 0.9649, 0.8631, 0.649], ["Al", 0.7882, 0.4308, 0.8541], ["O", 0.5698, 0.0663, 0.7386], ["O", 0.5409, 0.369, 0.8084], ["O", 0.938, 0.576, 0.8729], ["Al", 0.1532, 0.9848, 0.8733], ["Ge", 0.1356, 0.5061, 0.6302], ["Al", 0.4217, 0.0815, 0.7358], ["Ge", 0.6421, 0.4429, 0.9414], ["O", 0.1395, 0.0482, 0.6919], ["O", 0.0342, 0.08, 0.612], ["O", 0.9311, 0.9201, 0.9638], ["O", 0.9892, 0.7074, 0.754], ["O", 0.5089, 0.6737, 0.6064], ["O", 0.2695, 0.6586, 0.6167], ["Ge", 0.5069, 0.8418, 0.9454], ["Ge", 0.0337, 0.4119, 0.7275], ["O", 0.8186, 0.6451, 0.6126], ["O", 0.3461, 0.6973, 0.9618], ["O", 0.8539, 0.0665, 0.8773], ["O", 0.1124, 0.6172, 0.9101], ["O", 0.0889, 0.0317, 0.8419], ["Ge", 0.8447, 0.2005, 0.8953], ["Ge", 0.7993, 0.759, 0.6369], ["O", 0.7247, 0.5532, 0.7199], ["O", 0.9815, 0.7469, 0.9244], ["O", 0.3731, 0.0995, 0.8294], ["O", 0.6074, 0.2954, 0.8571], ["Al", 0.6863, 0.1784, 0.9488], ["Al", 0.5422, 0.1526, 0.6771], ["Ge", 0.0371, 0.875, 0.6817], ["O", 0.7597, 0.7823, 0.9139], ["O", 0.8539, 0.5436, 0.6605], ["Al", 0.4621, 0.1252, 0.8607], ["O", 0.6445, 0.307, 0.963], ["O", 0.8853, 0.8156, 0.7017], ["O", 0.8189, 0.1581, 0.6137], ["Al", 0.8528, 0.906, 0.8888], ["O", 0.8519, 0.2214, 0.9641], ["O", 0.1639, 0.3263, 0.9637], ["Al", 0.2006, 0.7047, 0.9434], ["Ge", 0.4852, 0.5899, 0.6381], ["O", 0.6469, 0.659, 0.6557], ["O", 0.0188, 0.9798, 0.749], ["O", 0.5228, 0.3599, 0.9157], ["Al", 0.8433, 0.3528, 0.785], ["O", 0.1434, 0.3665, 0.6159], ["O", 0.5546, 0.0134, 0.963], ["O", 0.8863, 0.067, 0.6644], ["O", 0.9814, 0.3974, 0.7614], ["O", 0.5138, 0.4771, 0.7569], ["Al", 0.5457, 0.4089, 0.8428], ["Ge", 0.3612, 0.0581, 0.796], ["Ge", 0.8723, 0.9091, 0.7291], ["O", 0.2964, 0.3317, 0.7084], ["O", 0.3284, 0.1258, 0.8817], ["Ge", 0.9877, 0.3662, 0.841], ["O", 0.0593, 0.5101, 0.961], ["O", 0.4153, 0.3968, 0.8623], ["O", 0.5705, 0.855, 0.9113], ["O", 0.1784, 0.9656, 0.7884]]}, "definitions": "The barrier for holes is the channel's valence edge less the insulator's, and that for electrons is the insulator's conduction edge less the channel's. By our own rule, the glass's valence edge passes over one filled level for every 20 anions, which in oxides usually puts it 0.2 to 0.7 eV under the highest, and with nitrogen can put it further. Its conduction edge passes over up to as many empty levels that are spread over fewer than ten atoms.", "run_times": ["r²SCAN and HSE06 on the channel's crystal (4 atoms): 11 s on 16 vCPUs (Intel Xeon).", "melt, quench and vibrations of the glass with PET-MAD, 6 runs (112 atoms): 2,410 to 2,509 s each on 4 vCPUs (AMD EPYC).", "r²SCAN relaxation of the glass in the DFT code, 6 runs (112 atoms): 117 to 485 s each on 16 vCPUs (AMD EPYC, Intel Xeon).", "levels of the glass in the DFT code, once with HSE06 and twice with dielectric-dependent PBE0, 6 runs (112 atoms): 287 to 1,444 s each on 16 vCPUs (AMD EPYC, Intel Xeon).", "melt and quench of the insulator on the channel with PET-MAD, 10 runs (303 atoms): 729 to 2,668 s each on 16 vCPUs (AMD EPYC, Intel Xeon).", "r²SCAN relaxation of the stack in the DFT code, 10 runs (393 atoms): 358 to 1,176 s each on 16 vCPUs (AMD EPYC, Intel Xeon)."]}